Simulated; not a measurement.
{"formula": "Pd2AuSb", "space_group": "P4/mmm", "property": "orbital make-up of the electronic states", "method": {"name": "r²SCAN, with Löwdin's projections of the states", "program": "our DFT code", "known_error": "In our tests on 61 crystals, our DFT code and VASP agreed within 0.05 eV on a centre and 1 point on a share nine times in ten, but another choice of orbitals often changes a share by 10 to 60% of itself, and typically moves a centre by 0.1 eV, or by 0.3 for an early metal's d and 0.7 for a metal's p."}, "notes": ["Our DFT code projects the states on free atoms' orbitals, made orthogonal by Löwdin's method, and our own script averages over energy, so counts and shares are approximate.", "A shell's centre is the mean energy of the middle 80% of its filled states, over all its element's atoms, and its marks are the means around their 10% and 90% points. Its count includes its share of the bonds, so a formally empty shell has one too.", "Energies are from the Fermi level, and states are counted down to −12 eV, or −17 for Sb 5s and Sb 5p. A shell may have gaps between its marks, so its centre is a mean and needn't be a level. Weight in a distant band can pull a mark far out, and the centre too.", "Densities of states are of both spins, and are converged to about 5%, except beside narrow peaks and in dips. Those at the Fermi level are averaged over about 0.1 eV, so beside a steep edge they take in its tail.", "The rest of the states lies in shells that aren't named, such as most elements' outer s, or in no orbital, as between the atoms. Most metals' empty p shells aren't projected on, so their neighbours' counts and shares take in part of that weight.", "These states are calculated without spin–orbit coupling, which would split Au 5d and Sb 5p."], "structure": {"cell": {"a": 3.453, "c": 5.863}, "sites": [["Pd", "2g", 0, 0, 0.2526], ["Au", "1c", 0.5, 0.5, 0], ["Sb", "1d", 0.5, 0.5, 0.5]], "relaxed_in": "r²SCAN", "starting_structure": "a calculated one from the Alexandria database"}, "values": {"filled_shells": {"Pd 4d": {"electrons_per_atom": 9.4, "centre_eV": -2.88, "lower_mark_eV": -5.2, "upper_mark_eV": -1.4}, "Au 5d": {"electrons_per_atom": 9.7, "centre_eV": -4.29, "lower_mark_eV": -5.6, "upper_mark_eV": -2.1}, "Sb 5s": {"electrons_per_atom": 1.7, "centre_eV": -9.36, "lower_mark_eV": -11.8, "upper_mark_eV": -1.1}, "Sb 5p": {"electrons_per_atom": 3.1, "centre_eV": -4.56, "lower_mark_eV": -7.0, "upper_mark_eV": -0.9}}, "states_at_the_fermi_level_per_eV_per_atom": 0.36, "mean_states_per_eV_per_atom_in_ranges_from_the_fermi_level": {"−1.5 to 0 eV": 0.56, "−0.3 to 0 eV": 0.39, "0 to 0.3 eV": 0.33, "0 to 1.5 eV": 0.35}, "shares_at_the_fermi_level_percent": {"Pd 4d": 41, "Sb 5p": 25, "Sb 5s": 5, "Au 5d": 4, "the rest": 24}, "states_at_the_fermi_level_per_eV_per_atom_of_its_element": {"Pd 4d": 0.3, "Au 5d": 0.06, "Sb 5s": 0.079, "Sb 5p": 0.37}}, "ground_state": {"method": "r²SCAN", "program": "our DFT code", "energy_above_hull_meV_per_atom": 106, "magnetic_order": "none"}, "notes_on_the_results": {"notes": ["Within 1.5 eV of the Fermi level the density of states, per eV and atom and averaged over about 0.1 eV, is highest (1.18) at the lower end of that range. Within 1.5 eV of the Fermi level it is lowest (0.31) at +1.00 eV."]}, "run_times": {"this_property": ["Our DFT code, r²SCAN single point with density of states (4 atoms, 600 k-points, 3,971-point k-mesh for the density of states): 14 s on 4 vCPUs (AMD EPYC)."]}}